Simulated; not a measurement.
{"formula": "Ba3Bi4O12", "space_group": "Im-3m", "property": "plasma frequency and Fermi velocity", "method": {"name": "r²SCAN", "program": "The DFT code and BoltzTraP2 26.3.1", "known_error": "In our tests on 28 metals, its plasma frequencies missed the measured ones by 13% in the median and were mostly too high, most of all in the magnets Fe and FeSn, at 1.7 and 2.6 times the measured."}, "notes": ["BoltzTraP2 interpolated the bands from 647 irreducible k-points. The sums over the Fermi surface are at 300 K, without spin–orbit coupling. The plasma frequency is Drude's, unscreened. All electrons are taken to have one mean free path λ, which isn't calculated. Correlations that make electrons heavier are left out."], "caution": "The crystal's structure or ground state is in some doubt; see the notes after the results.", "structure": {"cell": {"a": 8.556}, "sites": [["Ba", "6b", 0, 0.5, 0.5], ["Bi", "8c", 0.25, 0.25, 0.25], ["O", "24h", 0, 0.2612, 0.2612]], "relaxed_in": "r²SCAN", "starting_structure": "a calculated one from the Alexandria database"}, "values": {"plasma_frequency_eV": 3.16, "rms_fermi_velocity_1e5_m_per_s": 8.93, "resistivity_times_mean_free_path_1e-16_ohm_m2": 44.9}, "ground_state": {"method": "r²SCAN", "program": "dft", "energy_above_hull_meV_per_atom": 21, "magnetic_order": "none"}, "notes_on_the_results": {"notes": ["The remaining notes are on the crystal's structure and ground state.", "The crystal's relaxation began in space group Im-3 with 19 atoms in the primitive cell, and ended within 0.03 Å of the higher symmetry of space group Im-3m.", "By the formula's charges, its Bi has a partly filled s shell, so in the real crystal those ions may split into two valences and open a gap. In our tests BaBiO₃, SrBiO₃ and BiO₂ were metals with one Bi site, but had gaps in lower forms with two."]}, "run_times": {"this_property": ["r²SCAN single point with band energies, 9 runs (19 atoms, 6×6×6 k-mesh): from 8 s (bands at 23 k-points) to 37 s (bands at 647 k-points) on 16 vCPUs, summing to 3.0 min.", "BoltzTraP2, band interpolation and Boltzmann transport, 5 runs (19 atoms, 3 bands): from 4 s (119 irreducible k-points) to 7 s (647 irreducible k-points) on 4 vCPUs (Intel Xeon), summing to 29 s.", "Together these used 49 vCPU-minutes."]}}